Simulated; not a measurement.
{"formula": "LaRhPdGe2", "space_group": "P4/nmm", "property": "band gap", "method": {"name": "HSE06, without phonons or spin–orbit coupling", "program": "dft", "known_error": "In our tests HSE06 closed several narrow gaps, of up to 0.3 eV, and an optical one of 0.75 eV. A zero can also be false where the real crystal has a lower symmetry."}, "caution": "The crystal's structure or ground state is in some doubt; see the notes after the results.", "values": {"band_gap_eV": 0.0}, "structure": {"origin_choice": 2, "cell": {"a": 4.28, "c": 10.367}, "sites": [["La", "2c", 0.25, 0.25, 0.2533], ["Rh", "2a", 0.75, 0.25, 0], ["Pd", "2c", 0.25, 0.25, 0.6324], ["Ge", "2b", 0.75, 0.25, 0.5], ["Ge", "2c", 0.25, 0.25, 0.8768]], "relaxed_in": "r²SCAN", "starting_structure": "a calculated one from the Materials Project"}, "ground_state": {"method": "r²SCAN", "program": "dft", "energy_above_hull_meV_per_atom": 2, "band_gap_eV": 0.0, "magnetic_order": "none"}, "notes_on_the_results": {"notes": ["The remaining notes are on the crystal's structure and ground state.", "Learned potentials relaxed some other structures of this formula and put them higher, and DFT didn't calculate them, so one may still be lower."]}, "run_times": {"this_property": ["HSE06 single point with band energies (10 atoms, 147 k-points, bands at 9 k-points): 4.5 min on 16 vCPUs (AMD EPYC)."]}}